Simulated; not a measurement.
{"title": "The resistivity that dilute C adds to Al3Ni", "method": "Plane-wave PAW DFT in our DFT code, at 570 eV with a Fermi–Dirac smearing of 0.1 eV. In a small cell of 64 sites, r²SCAN relaxed each defect from one or more shaken starts with no symmetry, and the lowest end was searched for lower electronic and magnetic states in each functional but LAK, which is run without spin, and only where r²SCAN finds no moment. A moment that gains under 0.01 eV is dropped. That form, and up to two within 0.2 eV of it, were then relaxed with their symmetry held in a large cell of 192 sites at the crystal's own lattice, which chose between them. The resistivity is that of a lone defect in the infinite metal, to all orders in the large cell's self-consistent potential (on 3×3×3 k-points), and is averaged over its equivalent sites and orientations. One at.% is one defect for each 100 of the crystal's atoms. At the Al site 4c and the Al site 8d, a separate search in that small cell began with the guest in holes beside the empty site, or in the place of an unlike neighbour that had moved onto it. A few of its lowest new ends were further starts, and were ranked in the large cell too. One is taken if it's lower by about 0.02 eV or more. PBEsol, RPBE and LAK take the same structure, scaled to their own volume of the crystal. It's the cold, dilute limit, with no phonons, clusters or Kondo effect, and with no spin–orbit coupling unless that is named.", "our tests": "In our r²SCAN tests on about ten symmetric defects in six good metals, a denser mesh or a smearing of 0.04 eV changed the resistivity by at most 2%, and a cell of half the size by at most 4% (or 5% for one very weak scatterer). On 28 impurities' places, about twice as many fresh starts of the same kinds found nothing lower by more than about 0.01 eV, but other kinds of start often did. The functionals' spread is no bound on the error. Every guest between the sites also had a separate search, which began with it in a host atom's place. That found a lower form for about one in twelve, all in compounds, and their records give that form or tell of it. About half of all the guests between the sites also had a wider search in VASP, which led to a form lower than ours for about 4% of them, so some of the rest probably have one too. Where H, B, C, N, O, F, P, S, Cl or Ar stands for a host atom, it was also searched from farther off that site. That found a lower form or pair at about one site in five, as their records say. Other guests had that search only in a few roomy hosts. About 600 of the searched sites also had a wider search in VASP, which led to a still lower form or pair at about 4% of them, so some of the rest probably have one too.", "lab check": "This method passed its lab check on elemental metals. The main method differed from the measured residual resistivities of 67 solutes and vacancies, in 12 elemental metals, by 30% on average, where our limit for passing is 35%. The 6 vacancies were off by a factor of 1.6 on average (5 too high), and the 12 solutes in cobalt by a factor of 1.6 on average (11 too low). The worst was a magnetic solute, too low by a factor of 4.9 in r²SCAN, but within a quarter in three other functionals. The main method differed from 6 less certain values, among them Ru's only two, by a factor of 2.3 on average. We found no measurement for Rh, Ir or a compound.", "host": {"formula": "Al3Ni", "structure": "space group Pnma", "space group": "Pnma (62)", "a, b and c in r²SCAN, Å": [6.581, 7.308, 4.77]}, "defects": [{"defect": "C between the sites", "the added resistivity in the dilute limit, in µΩ·cm per at.%, as a mean over directions": {"r²SCAN": 36.0, "PBEsol": 34.4, "RPBE": 34.2, "LAK": 36.7}, "the methods' range, as % of their mean": 7, "that resistivity along each axis, in r²SCAN": {"a": 41.6, "b": 28.5, "c": 37.9}, "that resistivity from the small cell, in r²SCAN": {"relaxed": 36.2}, "the relaxed defect, in r²SCAN": {"nearest atoms' distances from it, Å (and those of their sites in the perfect crystal)": ["1 Al at 1.99 (1.67)", "1 Al at 2.00 (1.81)", "1 Al at 2.08 (2.11)", "1 Al at 2.10 (2.19)", "1 Al at 2.15 (2.35)", "1 Ni at 2.20 (2.30)"], "largest move of a host atom, Å": 0.35, "swelling of the crystal at a fixed number of sites, Å³, from the stress": 5.5, "Bader charge, e": -2.88, "host atoms' median Bader charges, e": {"Ni": -4.43}}, "search": {"starts": 7, "of which ended in this form": 3, "next lowest ends, in r²SCAN": [{"eV higher, in the large cell": 0.18, "nearest atoms": {"Al": 5, "Ni": 1}, "shortest distance, Å": 1.98}, {"eV higher, in the small cell": 0.34, "nearest atoms": {"Ni": 1, "Al": 5}, "shortest distance, Å": 1.88}]}}, {"defect": "C bound to a vacancy on the Al site 4c", "the added resistivity in the dilute limit, in µΩ·cm per at.%, as a mean over directions": {"r²SCAN": 32.6, "PBEsol": 30.9, "RPBE": 31.3, "LAK": 33.4}, "the methods' range, as % of their mean": 8, "that resistivity along each axis, in r²SCAN": {"a": 33.9, "b": 24.3, "c": 39.6}, "that resistivity from the small cell, in r²SCAN": {"relaxed": 32.7, "with the host's atoms left on their sites": 29.7}, "the relaxed defect, in r²SCAN": {"nearest atoms' distances from it, Å (and those of their sites in the perfect crystal)": ["1 Ni at 1.95 (1.85)", "2 Al at 2.09 (2.21)", "1 Al at 2.13 (2.01)", "2 Al at 2.29 (2.42)"], "largest move of a host atom, Å": 0.23, "distance from the site's middle, Å": 1.66, "swelling of the crystal at a fixed number of sites, Å³, from the stress": -0.6, "Bader charge, e": -2.45, "host atoms' median Bader charges, e": {"Ni": -4.41}}, "search": {"starts": 8, "of which ended in this form": 1, "next lowest ends, in r²SCAN": [{"eV higher, in the large cell": 0.75, "nearest atoms": {"Al": 4, "Ni": 1}, "shortest distance, Å": 1.96}, {"eV higher, in the small cell": 1.11, "nearest atoms": {"Ni": 2, "Al": 5}, "shortest distance, Å": 1.96}, {"eV higher, in the small cell": 1.19, "nearest atoms": {"Ni": 1, "Al": 4}, "shortest distance, Å": 1.97}]}}, {"defect": "C bound to a vacancy on the Al site 8d", "the added resistivity in the dilute limit, in µΩ·cm per at.%, as a mean over directions": {"r²SCAN": 33.7, "PBEsol": 31.9, "RPBE": 32.1, "LAK": 34.6}, "the methods' range, as % of their mean": 8, "that resistivity along each axis, in r²SCAN": {"a": 35.2, "b": 28.0, "c": 38.0}, "that resistivity from the small cell, in r²SCAN": {"relaxed": 33.2, "with the host's atoms left on their sites": 32.6}, "the relaxed defect, in r²SCAN": {"nearest atoms' distances from it, Å (and those of their sites in the perfect crystal)": ["1 Al at 2.06 (2.01)", "1 Al at 2.14 (2.21)", "1 Al at 2.17 (2.42)", "1 Al at 2.20 (2.49)", "1 Ni at 2.20 (2.34)", "1 Al at 2.22 (2.24)", "1 Ni at 2.56 (2.65)"], "largest move of a host atom, Å": 0.36, "distance from the site's middle, Å": 1.44, "swelling of the crystal at a fixed number of sites, Å³, from the stress": -6.2, "Bader charge, e": -2.57, "host atoms' median Bader charges, e": {"Ni": -4.41}}, "search": {"starts": 8, "of which ended in this form": 1, "next lowest ends, in r²SCAN": [{"eV higher, in the large cell": 0.02, "nearest atoms": {"Al": 5, "Ni": 1}, "shortest distance, Å": 1.96}, {"eV higher, in the large cell": 0.38, "nearest atoms": {"Al": 5, "Ni": 1}, "shortest distance, Å": 1.99}, {"eV higher, in the large cell": 0.66, "nearest atoms": {"Al": 3, "Ni": 2}, "shortest distance, Å": 1.98}]}, "doubts": ["Some of these results are doubtful; see the notes after them."], "notes_on_the_results": {"doubts": ["Another form lies within 0.04 eV, and may be the real one."]}}, {"defect": "C bound to a vacancy on the Ni site", "the added resistivity in the dilute limit, in µΩ·cm per at.%, as a mean over directions": {"r²SCAN": 47.5, "PBEsol": 44.5, "RPBE": 44.4, "LAK": 48.9}, "the methods' range, as % of their mean": 10, "that resistivity along each axis, in r²SCAN": {"a": 56.4, "b": 34.9, "c": 51.0}, "that resistivity from the small cell, in r²SCAN": {"relaxed": 46.3, "with the host's atoms left on their sites": 41.6}, "the relaxed defect, in r²SCAN": {"nearest atoms' distances from it, Å (and those of their sites in the perfect crystal)": ["1 Al at 1.97 (1.59)", "1 Al at 2.07 (2.08)", "2 Al at 2.14 (2.22)", "2 Al at 2.24 (2.41)"], "largest move of a host atom, Å": 0.67, "distance from the site's middle, Å": 1.84, "swelling of the crystal at a fixed number of sites, Å³, from the stress": 0.5}, "search": {"starts": 7, "of which ended in this form": 1, "next lowest ends, in r²SCAN": [{"eV higher, in the large cell": 0.03, "nearest atoms": {"Al": 5}, "shortest distance, Å": 1.97}, {"eV higher, in the large cell": 0.03, "nearest atoms": {"Al": 5}, "shortest distance, Å": 1.94}, {"eV higher, in the small cell": 0.08, "nearest atoms": {"Al": 5}, "shortest distance, Å": 1.99}]}, "doubts": ["Some of these results are doubtful; see the notes after them."], "notes_on_the_results": {"doubts": ["A host atom has moved 0.67 Å from its site, so the name says only how the defect began, and the method is less reliable for it.", "Another form lies within 0.04 eV, and may be the real one."]}}], "where it sits": {"about": "Each place's energy over the lowest one's, in eV, with any host atom that it replaces returned to the crystal. Vibrations are left out, and this doesn't say how much dissolves. The energies depend on the host's chemical potentials, and are given at the two outer bounds, where one of its own point defects costs nothing. A compound that forms a second phase first can stop an eV or more short of either. A functional is left out if those defects lack it, or if in it they would form by themselves. A place that is lowest at both bounds is lowest at any composition, and otherwise these don't settle it.", "at the bound that is rich in Al": {"between the sites": {"r²SCAN": 0.51, "PBEsol": 0.41, "RPBE": 0.43}, "bound to a vacancy on the Al site 4c": {"r²SCAN": 1.66, "PBEsol": 1.67, "RPBE": 1.51}, "bound to a vacancy on the Al site 8d": {"r²SCAN": 1.97, "PBEsol": 1.88, "RPBE": 1.79}, "bound to a vacancy on the Ni site": {"r²SCAN": 0.0, "PBEsol": 0.0, "RPBE": 0.0}}, "at the bound that is rich in Ni": {"between the sites": {"r²SCAN": 0.0, "PBEsol": 0.0, "RPBE": 0.0}, "bound to a vacancy on the Al site 4c": {"r²SCAN": 0.5, "PBEsol": 0.65, "RPBE": 0.51}, "bound to a vacancy on the Al site 8d": {"r²SCAN": 0.81, "PBEsol": 0.86, "RPBE": 0.79}, "bound to a vacancy on the Ni site": {"r²SCAN": 1.45, "PBEsol": 1.43, "RPBE": 1.27}}, "halfway between those": {"between the sites": {"r²SCAN": 0.0, "PBEsol": 0.0, "RPBE": 0.0}, "bound to a vacancy on the Al site 4c": {"r²SCAN": 0.83, "PBEsol": 0.96, "RPBE": 0.8}, "bound to a vacancy on the Al site 8d": {"r²SCAN": 1.13, "PBEsol": 1.17, "RPBE": 1.08}, "bound to a vacancy on the Ni site": {"r²SCAN": 0.47, "PBEsol": 0.51, "RPBE": 0.42}}}, "series": ["The resistivity of C between the sites in conductors for wiring", "The resistivity of foreign atoms between the sites of Al3Ni", "The resistivity of C in place of an atom in conductors for wiring", "The resistivity of foreign atoms on the Al site 4c of Al3Ni", "The resistivity of foreign atoms on the Al site 8d of Al3Ni", "The resistivity of foreign atoms on the Ni site of Al3Ni"], "structures, in r²SCAN": {"crystal": {"primitive vectors, Å": [[0.0, 0.0, 4.7698], [6.5805, 0.0, 0.0], [0.0, 7.3082, 0.0]], "atoms, Å": ["Al 0.0608 1.8271 4.3688", "Al 1.1233 3.2417 1.7423", "Al 1.1233 0.4124 1.7423", "Al 2.1669 4.0666 4.1272", "Al 4.4136 3.2417 0.6427", "Al 5.4572 6.8958 3.0276", "Al 4.4136 0.4124 0.6427", "Al 5.4572 4.0666 3.0276", "Al 2.1669 6.8958 4.1272", "Al 3.3511 1.8271 2.786", "Al 6.5197 5.4812 0.4011", "Al 3.2294 5.4812 1.9838", "Ni 5.7259 1.8271 2.1173", "Ni 2.4356 1.8271 0.2676", "Ni 0.8546 5.4812 2.6526", "Ni 4.1449 5.4812 4.5022"], "supercell, in primitive vectors": [[0, 0, -2], [0, -2, -1], [-3, 0, -1]]}, "C between the sites": {"place in the crystal, Å": [0.515, -0.312, -0.414], "nearest atoms, from there": ["C 0 0 0", "Al 1.947 -0.001 -0.388", "Al -0.707 -1.619 0.929", "Al -1.654 -0.076 -1.259", "Al -0.386 2.059 -0.068", "Al 0.574 0.598 1.987", "Ni 0.351 -1.44 -1.629", "Al 0.605 0.764 -2.672", "Ni 2.026 2.201 0.721", "Al -2.822 0.699 1.144", "Al 1.665 -2.933 -0.195", "Ni -3.024 -1.518 0.148", "Ni -1.383 2.169 -2.276", "Ni 0.338 -1.557 3.121", "Ni -1.37 2.1 2.502", "Al -1.653 -2.914 -1.32", "Al -1.623 -0.109 3.46", "Al 2.715 -1.52 2.41", "Al 2.717 -1.576 -2.397", "Al 2.846 2.228 -1.595", "Ni 3.662 -1.535 0.169", "Al 0.588 3.511 2.131", "Al 3.97 0.716 1.096", "Al -0.563 -1.481 -3.921", "Al 0.621 -3.772 2.181", "Al 0.614 3.56 -2.617", "Al -2.66 3.502 1.019"]}, "C bound to a vacancy on the Al site 4c": {"place of the site that lost its atom, Å": [0.061, 1.827, 4.369], "nearest atoms, from there": ["C -1.579 0 -0.525", "Ni 2.447 0 0.728", "Ni -0.957 0 -2.369", "Al 0.976 1.368 2.074", "Al 0.976 -1.368 2.074", "Al -2.099 1.321 1.011", "Al -2.099 -1.321 1.011", "Al -1.168 2.115 -1.302", "Al -1.168 -2.115 -1.302", "Ni -0.971 0 2.739", "Al 2.111 -2.213 -0.223", "Al 2.111 2.213 -0.223", "Al 1.072 1.406 -2.643", "Al 1.072 -1.406 -2.643", "Al 3.28 0 -1.556", "Al -0.104 3.65 0.803", "Al -0.104 -3.65 0.803", "Al -3.398 0 -1.627", "Ni 0.775 -3.611 -1.701", "Ni 0.775 3.611 -1.701", "Al -1.154 2.257 3.436", "Al -1.154 -2.257 3.436", "Ni -4.242 0 0.711", "Ni -2.461 3.593 0.134", "Ni -2.461 -3.593 0.134", "Al 3.277 0 3.175", "Al -3.332 0 3.168"]}, "C bound to a vacancy on the Al site 8d": {"place of the site that lost its atom, Å": [1.123, 3.242, 1.742], "nearest atoms, from there": ["C 1.395 0.366 0.035", "Ni 1.274 -1.336 -1.351", "Ni -0.213 2.224 0.755", "Al 0.946 0.913 -2.045", "Al 0.993 0.696 2.142", "Ni -2.04 -1.454 0.363", "Al -2.105 0.792 1.221", "Al -1.078 -1.353 -2.066", "Al 2.184 -1.373 1.011", "Al -0.046 -2.813 0.033", "Al -1.324 2.338 -1.344", "Al -1.062 -1.441 2.595", "Al 2.198 2.253 0.201", "Al 3.304 0.06 -1.052", "Al -3.311 0.008 -1.093", "Ni 1.303 -1.438 3.28", "Al -2.268 0.821 -3.468", "Al -1.168 2.207 3.408", "Ni 3.065 2.289 -2.074", "Ni -0.28 2.231 -3.775", "Al -2.196 3.62 1.266", "Al 1.033 -3.613 -2.341", "Al 1.039 3.601 2.361", "Al 3.278 -2.802 -1.072", "Al 2.239 -1.331 -3.622", "Al 1.065 3.667 -2.364", "Al 4.443 0.808 1.364"]}, "C bound to a vacancy on the Ni site": {"place in the crystal, Å": [5.726, 1.827, 2.117], "nearest atoms, from there": ["C -0.588 0 1.74", "Al 1.377 0 1.772", "Al -0.326 -2.062 0.899", "Al -0.326 2.062 0.899", "Al -1.201 1.423 -1.522", "Al -1.201 -1.423 -1.522", "Al -2.361 0 0.681", "Al 1.995 1.435 -0.469", "Al 1.995 -1.435 -0.469", "Al 0.939 0 -2.669", "Ni -3.195 0 -1.773", "Al -1.277 1.319 3.283", "Al -1.277 -1.319 3.283", "Ni 3.27 0 -1.901", "Ni 1.666 -3.593 0.551", "Ni 1.666 3.593 0.551", "Al 0.782 -3.648 -1.734", "Al 0.782 3.648 -1.734", "Al 4.204 0 0.665", "Al 3.055 -2.238 2.014", "Al 3.055 2.238 2.014", "Al -2.463 -3.577 -0.147", "Al -2.463 3.577 -0.147", "Ni 3.349 0 2.979", "Al -0.279 2.246 -3.912", "Al -0.279 -2.246 -3.912", "Ni -3.402 0 2.994"]}}, "run_times": ["r²SCAN relaxation of the perfect crystal in our DFT code (16 atoms): 66 s on 8 vCPUs (AMD EPYC).", "r²SCAN relaxations from several starts, without symmetry, in our DFT code, 7 runs (64 to 65 atoms): 231 to 2,065 s each on 16 vCPUs (AMD EPYC, AMD EPYC 9755, Intel Xeon).", "r²SCAN relaxation in our DFT code, 11 runs (192 to 193 atoms): 262 to 1,792 s each on 16 vCPUs (AMD EPYC, Intel Xeon, Intel Xeon 6975P-C).", "r²SCAN search for lower electronic states in our DFT code, 4 runs (64 to 65 atoms): 250 to 666 s each on 16 vCPUs (AMD EPYC, Intel Xeon).", "PBEsol stresses of the perfect crystal, for its volume, in our DFT code (16 atoms): 97 s on 8 vCPUs (AMD EPYC).", "PBEsol search for lower electronic states in our DFT code, 4 runs (64 to 65 atoms): 110 to 214 s each on 16 vCPUs (AMD EPYC, Intel Xeon).", "RPBE stresses of the perfect crystal, for its volume, in our DFT code (16 atoms): 182 s on 8 vCPUs (Intel Xeon).", "RPBE search for lower electronic states in our DFT code, 4 runs (64 to 65 atoms): 107 to 245 s each on 16 vCPUs (AMD EPYC, Intel Xeon).", "r²SCAN residual resistivity in our DFT code, 11 runs (64 to 193 atoms): 427 to 1,969 s each on 16 vCPUs (AMD EPYC, Intel Xeon, Intel Xeon 6975P-C).", "PBEsol residual resistivity in our DFT code, 4 runs (192 to 193 atoms): 587 to 792 s each on 16 vCPUs (AMD EPYC, Intel Xeon, Intel Xeon 6975P-C).", "RPBE residual resistivity in our DFT code, 4 runs (192 to 193 atoms): 498 to 1,473 s each on 16 vCPUs (AMD EPYC, AMD EPYC 9755, Intel Xeon).", "LAK stresses of the perfect crystal, for its volume, in our DFT code (16 atoms): 187 s on 8 vCPUs (Intel Xeon).", "LAK residual resistivity in our DFT code, 4 runs (192 to 193 atoms): 580 to 1,170 s each on 16 vCPUs (AMD EPYC, Intel Xeon 6975P-C).", "r²SCAN single point on the perfect supercell in our DFT code, 2 runs (64 to 192 atoms): 23 to 34 s each on 16 vCPUs (AMD EPYC).", "PBEsol single point on the perfect supercell in our DFT code (192 atoms): 43 s on 16 vCPUs (AMD EPYC).", "RPBE single point on the perfect supercell in our DFT code (192 atoms): 37 s on 16 vCPUs (AMD EPYC).", "r²SCAN stresses of the perfect crystal, for its volume, in our DFT code (16 atoms): 197 s on 8 vCPUs (Intel Xeon)."]}